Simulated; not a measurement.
{"formula": "Cu6AgGa6", "space_group": "Immm", "property": "Bader charges", "method": {"name": "r²SCAN, with Bader's analysis of the density", "program": "our DFT code", "known_error": "In our tests on over 100 crystals, our DFT code's and VASP's mean charges of an element differed by 0.01 e in the median, and by about 0.3 e at most, in perchlorates, where our DFT code's match a calculation with all the electrons."}, "notes": ["A Bader charge is not an oxidation state: in a salt it's usually smaller, and in an alloy it also counts how the atoms share the space.", "Our own script averages the atoms' charges, and gives any maximum of the density on a bond between two like atoms of a non-metal or metalloid to those atoms.", "Electrons between the atoms, as in an electride, count as an atom's unless the density has a maximum there."], "values": {"mean_charges_e": {"Cu": -0.18, "Ag": 0.06, "Ga": 0.17}, "mean_basin_volumes_Å3": {"Cu": 12.7, "Ag": 18.1, "Ga": 14.7}}, "structure": {"cell": {"a": 5.021, "b": 8.243, "c": 8.824}, "sites": [["Cu", "4g", 0, 0.2471, 0], ["Cu", "8k", 0.25, 0.25, 0.25], ["Ag", "2b", 0, 0.5, 0.5], ["Ga", "4h", 0, 0.1527, 0.5], ["Ga", "4i", 0, 0, 0.1708], ["Ga", "4j", 0.5, 0, 0.3393]], "relaxed_in": "r²SCAN", "starting_structure": "a calculated one from the Alexandria database"}, "ground_state": {"method": "r²SCAN", "program": "our DFT code", "energy_above_hull_meV_per_atom": 45, "magnetic_order": "none"}, "run_times": {"this_property": ["Our DFT code, r²SCAN single point with Bader charges (13 atoms, 500 k-points): 18 s on 16 vCPUs (AMD EPYC)."]}}